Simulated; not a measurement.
{"formula": "La2MgCo", "space_group": "C2/m", "property": "magnetic ground state among collinear orders", "method": {"name": "r²SCAN", "program": "dft", "known_error": "On metals of V to Ni other than oxides and halides in our tests, it told rightly whether a magnet has a net moment or is an antiferromagnet in 82 of 96, made strong magnets' net moments 14% too large on average, and gave moments to 13 of 22 that have no magnetic order. Its competing phases and elements may have used any of our builds. Put on one zero, their energies agreed within 0.13 meV per atom in nine of ten, but about one magnetic run in fifty ended in another state."}, "notes": ["r²SCAN puts the magnetic metals Cr, Fe and Co too low in energy beside many of their compounds, so one that has been made can seem unstable, most of all where that element is among its competing phases."], "caution": "Some of these results are doubtful; see the notes after them.", "values": {"magnetic_order": "none", "kind_of_order_is_decided_in_this_method": false, "net_moment_μB_per_formula_unit": 0.0}, "structure": {"cell": {"a": 17.212, "b": 3.813, "c": 7.38, "beta": 113.1}, "sites": [["La", "4i", 0.137, 0, 0.1162], ["La", "4i", 0.1616, 0, 0.6527], ["Mg", "4i", 0.4892, 0, 0.2682], ["Co", "4i", 0.3144, 0, 0.0755]], "relaxed_in": "r²SCAN", "starting_structure": "a calculated one from the Alexandria database"}, "ground_state": {"method": "r²SCAN", "program": "dft", "energy_above_hull_meV_per_atom": 76}, "notes_on_the_results": {"notes": ["A second start reached a lower form with another magnetic state, so the kind of order isn't decided.", "Started from a learned potential's guess instead, DFT relaxes the crystal into another form, with space group C2/m and 28.38 Å³ per atom, which is 24 meV per atom lower. That form is antiferromagnetic, with moments of up to 1.28 μB within atomic spheres.", "Another structure of this formula, one from Alexandria in space group C2/m too, with much the same sites, lies 23 meV per atom below the crystal.", "No lower state came from starting with parallel or opposed spins."]}}